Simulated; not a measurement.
{"formula": "YPd6Zn5", "space_group": "Cmmm", "property": "optical response and colour of a metal", "method": {"name": "r²SCAN", "program": "dft", "known_error": "In our tests on 21 metals, its reflectance near 633 nm missed the measured one by 4 percentage points in the median, but by 19 to 28 in copper, TiN and AuAl₂, and in an earlier test by 38 in VN."}, "notes": ["The spectrum is that of independent particles, without local fields or spin–orbit coupling. The free electrons' damping isn't calculated, but taken as 0.1 eV. The transitions between bands are smeared by 0.1 eV, and their lifetimes, which would smooth peaks and dips, are left out.", "A reflectance is a flat surface's at normal incidence, and the colour is that of its mirror reflection in daylight. They and ε are means over polarisations. The film is free-standing and has that mean ε, and the sunlight is AM1.5G. The sphere is far smaller than the wavelength, and a value for a range is a mean over photon energy.", "The lowest plasmon is taken as the first energy at which ε₁ rises through zero with an ε₂ under 2, or under 5 if that zero is sharp. The strongest peak of energy loss can lie far higher. Over 8 eV ε₁ often grazes zero, so the plasmon can be many eV wide, and another zero could have counted. Its energy hasn't been tested against measurement."], "structure": {"cell": {"a": 4.109, "b": 12.44, "c": 7.089}, "sites": [["Y", "2a", 0, 0, 0], ["Pd", "4l", 0, 0.5, 0.271], ["Pd", "8n", 0, 0.1708, 0.2658], ["Zn", "2d", 0, 0, 0.5], ["Zn", "4i", 0, 0.3213, 0], ["Zn", "4j", 0, 0.3358, 0.5]], "relaxed_in": "r²SCAN", "starting_structure": "a calculated one from the Alexandria database"}, "values": {"unscreened_plasma_energy_of_free_electrons_eV": 4.82, "least_unscreened_plasma_energy_over_polarisations_eV": 4.05, "polarisation_of_plasmon_and_onset": "along c", "lowest_plasmon_eV": 11.45, "interband_onset_eV": null, "reflectance_percent": {"450 nm": 48, "550 nm": 51, "633 nm": 59, "650 nm": 61}, "permittivity_at_633_nm": {"ε1": -6.2, "ε2": 15}, "interband_ε2": {"0.5 eV": 61, "0.75 eV": 44, "1 eV": 31, "1.25 eV": 29, "1.5 eV": 23, "2 eV": 14, "3 eV": 12, "5 eV": 6.0}, "plasmonic_quality_−ε1/ε2_at_633_nm": 0.43, "colour_CIELAB": {"L*": 77, "a*": 4, "b*": 4, "C*": 6}, "sunlight_absorbed_by_an_opaque_piece_percent": 38, "daylight_through_a_10_nm_film_percent": 32, "width_of_hyperbolic_range_eV": 0.0, "absorption_of_a_small_sphere_in_water_um2_per_um3": {"400 to 700 nm": 19, "700 to 1350 nm": 4.8}, "mean_interband_ε2_from_800_to_2500_nm": 35}, "ground_state": {"method": "r²SCAN", "program": "dft", "energy_above_hull_meV_per_atom": 48, "magnetic_order": "none"}, "notes_on_the_results": {"notes": ["The free electrons' plasma energy is 4.82 eV (4.3 along a, 4.1 along b and 5.9 along c). The plasmon is given for light polarised along c, where the crystal conducts best. With the transitions between bands, the lowest plasmon lies at 11.45 eV, where that polarisation's ε₁ rises through zero and ε₂, with the free electrons' part, is 1.9.", "For light polarised along c, the ε₂ of the transitions between bands is already over 1 at 0.3 eV, the lowest energy that is looked at, so no onset is given. A clear window, in which it stays under 1 just above the plasmon, is looked for only where the plasmon lies under 5 eV.", "At 633 nm, depending on the polarisation, it reflects 58% along a, 60% along b and 60% along c, a contrast of 2 points.", "The absorption of a small sphere of it in water has no strong, clear peak between 0.5 and 5 eV, but rises to 75 μm² per μm³ by 5 eV. The sphere's plasmon needs ε₁ near −3.5 and a small ε₂.", "From 7.69 eV to 8 eV, the highest that is looked at, ε₁ is negative for one polarisation and positive for another, and that is the widest of several such stretches. But to count as hyperbolic it has to be larger in size than ε₂ in both, and no such range is 0.05 eV wide. Within that stretch it comes nearest at 7.84 eV, where ε is 0.12 + 3.8i along a, −0.78 + 4.1i along b and −0.61 + 4.4i along c."]}, "run_times": {"this_property": ["r²SCAN single point with independent-particle optics (12 atoms, 324 k-points, 183 bands, k·p interpolation between the k-points): 2.2 min on 4 vCPUs (AMD EPYC)."]}}